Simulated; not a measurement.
{"what": "The passage of one Al atom through graphene with a divacancy whose 4 rim atoms are replaced by N.", "series": ["Metals through graphene with a divacancy whose 4 rim atoms are replaced by N (the metal changes)", "Al through openings in graphene (the opening changes)"], "method": "Plane-wave PAW DFT in our DFT code, with a smooth cutoff about 510 eV, Gaussian smearing of 0.05 eV, a dipole correction and a search for lower electronic states at each minimum and top. Structures, and every value that names no other method, are from r²SCAN+rVV10 on a shifted 2×2 k-mesh, at its own lattice constant. The values of HSE06+rVV10, rev-vdW-DF2, RPBE are single points at those structures, and not their own minima or saddles. HSE06's rVV10 has our DFT code's own fitted damping. RPBE has no dispersion. Each value under energies includes the change that r²SCAN+rVV10 gave on a shifted 4×4 k-mesh. The periodic cell is neutral, with one guest, and the sheet free-standing, with no substrate, metal film or field. Energies are static, with no zero-point or thermal terms, and with collinear spin and no spin–orbit coupling.", "search": "The learned potential PET-MAD-S 1.6 proposed the structures: it dropped the atom on up to ten spots of each face (or of one, where they're alike) and put it at 16 random places in the sheet, all within 2.5 Å of the defect's middle. The minima and tops given here were then relaxed in r²SCAN+rVV10, with every atom free and the cell fixed, the tops by a climbing elastic band. The atom was also dropped into the widest channel in r²SCAN+rVV10 itself. The path is the lowest over all those hops, which may be joined through copies by symmetry. Hops that looked far lower than the highest weren't climbed. No path was tried on which the atom stays behind in place of one of the sheet's, so a lower route may exist.", "lab_check": "The barriers are unchecked, as we found no measured one for a metal's passage through a known opening. Against related measurements, mostly on supported sheets or bulk crystals, r²SCAN+rVV10 missed two of our marks. Taking a top under the free atom's energy plus 0.3 eV as passable, it gave 4 of 5 reported outcomes (3 of them inferred with DFT's help), but not the only one that was blocked, Au at bilayer silica. For K on graphene it gave a binding 46% (0.46 eV) stronger, and a height just over 7% lower, than those on graphite, against marks of 25% and 7%. It met our marks on 6 bond lengths in graphene's holes (1.2% off on average; 4 are EXAFS fits of N-doped carbon powders) and on adatoms' sites and magnetism (5 of 6 right, but not Co's site).", "known_errors": "The search can miss a lower path or minimum. A second one, with other random starts and twice the effort, moved 5 of 58 random cases' barriers by over 0.1 eV: one down by 0.4 eV (53%), and four up by 8 to 14%. Another learned potential led DFT to a barrier over 0.1 eV lower in 2 of 27 (by 4 to 5%), and to such a deeper minimum in 1 of 28 (by 7% of its binding). Cells about twice as large moved 10 barriers by 0.05 eV on average (1.5% of their mean, but 45% of the smallest), and their binding energies by up to 7%, though the cases that depend most on the k-mesh weren't among them. In 4 cases VASP, on the same structures, differed by up to 0.02 eV in the barrier (at most 8%) and up to 0.13 eV in the binding energy (29% of that one).", "definitions": "A minimum counts if the guest has pulled none of the sheet's atoms from its place and lies within 3.3 Å of the defect's axis, or else only where no other was found. A landing is the lowest such one that an atom dropped from that side relaxed into, which can lie within the sheet, or at which the proposed paths stopped at over 0.5 Å from the middle on that side, if the way from there has the same top. A barrier is the path's top over that landing, so it leaves out the energy to get away again afterwards. The binding energy is the free atom's and the empty sheet's, less that of the deepest minimum that counts, which needn't lie on the path. A height is over the sheet's middle plane, as that lies about the atom. The solid metal is fcc Al.", "empty_sheet": {"cell": "C66N4", "unstrained_lattice_constant_A": 2.455, "faces_are_alike": true, "widest_straight_channel_radius_to_the_nuclei_A": 1.92, "buckling_A": 0.3, "cell_moment_muB": {"r²SCAN+rVV10": 0.0, "HSE06+rVV10": 0.0, "rev-vdW-DF2": 0.0, "RPBE": 0.0}, "work_function_of_the_upper_face_eV": 4.51, "about": "This is the lowest form that was found from starts near the plain cut. One whose atoms have hopped to other sites could be lower.", "largest_move_as_the_opening_relaxed_A": 0.17}, "free_atom_moment_muB": {"r²SCAN+rVV10": 1.0, "HSE06+rVV10": 1.0, "rev-vdW-DF2": 1.0, "RPBE": 1.0}, "outcome": "From above the atom relaxes as far as it does from below, so no barrier was found on the way in. What holds it back is the depth of its minimum. In r²SCAN+rVV10 the opening holds the atom 7.1 eV more tightly than the perfect sheet does, so getting away costs more than passing.", "energies": {"barrier_from_above_eV": {"r²SCAN+rVV10": 0.0}, "binding_energy_eV": {"r²SCAN+rVV10": 8.15, "HSE06+rVV10": 8.02, "rev-vdW-DF2": 7.66, "RPBE": 6.84}, "deepest_minimum_over_the_solid_metal_eV": {"r²SCAN+rVV10": -4.41}, "deepest_minimum_over_an_adatom_on_the_perfect_sheet_eV": {"r²SCAN+rVV10": -7.07, "HSE06+rVV10": -6.88, "rev-vdW-DF2": -6.51, "RPBE": -6.19}}, "agreement": {"binding_energy": "The 4 functionals span 1.31 eV (16% of r²SCAN+rVV10's value), and agree on the sign."}, "landing_from_above": {"height_A": -0.02, "nearest_neighbours_A": {"N": [1.88, 1.88, 1.88, 1.88]}, "guest_hirshfeld_moment_muB": 0.0, "guest_bader_charge_e": 2.47, "largest_move_of_a_sheet_atom_A": 0.2, "cell_moment_muB": {"r²SCAN+rVV10": 0.0, "HSE06+rVV10": 0.0, "rev-vdW-DF2": 0.0, "RPBE": 0.0}, "work_function_of_the_upper_face_eV": 3.63}, "structures": {"about": "Cartesian positions in Å, from r²SCAN+rVV10, of the guest and of 24 of the sheet's atoms about its way.", "cell": [[14.728, 0.0, 0.0], [-7.364, 12.755, 0.0], [0.0, 0.0, 14.0]], "empty": ["C -1.75 2.47 -0.07", "N -0.57 1.83 -0.15", "C -1.82 3.90 -0.04", "C 1.82 -3.90 0.04", "N 0.57 -1.83 0.15", "C 1.75 -2.47 0.06", "N 1.87 0.43 -0.15", "C 3.02 -0.27 -0.07", "C 0.58 2.49 -0.12", "C 1.87 1.75 -0.12", "C -0.60 4.62 -0.04", "C 0.62 3.91 -0.06", "C 2.99 -1.72 0.00", "C 4.29 0.38 -0.04", "C 3.08 2.50 -0.06", "C 4.30 1.79 -0.04", "C -4.29 -0.38 0.04", "C -3.08 -2.50 0.06", "C -3.02 0.27 0.06", "N -1.87 -0.43 0.15", "C -2.99 1.72 0.00", "C -0.62 -3.91 0.06", "C -1.87 -1.75 0.12", "C -0.58 -2.49 0.12"], "landing_from_above": ["Al 0.00 0.00 -0.04", "C -1.74 2.45 -0.01", "N -0.50 1.81 -0.01", "C -1.80 3.88 0.00", "C 1.80 -3.88 -0.02", "N 0.50 -1.81 -0.04", "C 1.74 -2.45 -0.03", "N 1.82 0.47 -0.02", "C 2.99 -0.28 -0.02", "C 0.66 2.55 0.01", "C 1.88 1.84 0.01", "C -0.60 4.63 0.02", "C 0.64 3.94 0.03", "C 2.97 -1.71 -0.02", "C 4.26 0.38 -0.01", "C 3.10 2.53 0.02", "C 4.31 1.80 0.01", "C -4.26 -0.38 -0.03", "C -3.10 -2.53 -0.02", "C -2.99 0.28 -0.03", "N -1.82 -0.47 -0.04", "C -2.97 1.71 -0.02", "C -0.64 -3.94 -0.02", "C -1.88 -1.84 -0.04", "C -0.66 -2.55 -0.03"]}, "run_times": ["relaxation with r²SCAN+rVV10 in our DFT code (2 atoms): 4 s on 8 vCPUs (AMD EPYC).", "starting structures, relaxed by the learned potential PET-MAD-S 1.6 (70 atoms): 80 s on 4 vCPUs (AMD EPYC).", "r²SCAN+rVV10 relaxations in our DFT code, with searches for lower electronic states, 8 runs (70 to 71 atoms): 123 to 425 s each on 16 vCPUs (AMD EPYC, Intel Xeon).", "a search for resting places and paths, by the learned potential PET-MAD-S 1.6 (71 atoms): 139 s on 8 vCPUs (AMD EPYC).", "single points in our DFT code, with searches for lower electronic states, by r²SCAN+rVV10, rev-vdW-DF2, RPBE, 3 runs (1 to 71 atoms): 321 to 500 s each on 16 vCPUs (AMD EPYC).", "HSE06+rVV10 single point in our DFT code, started from r²SCAN+rVV10's, with searches for lower electronic states (71 atoms): 881 s on 16 vCPUs (AMD EPYC).", "HSE06+rVV10 single point in our DFT code, started from r²SCAN+rVV10's, with searches for lower electronic states, 2 runs (1 to 70 atoms): 43 to 45 s each on one H200.", "r²SCAN+rVV10 relaxation of the solid metal in our DFT code (1 atoms): 8 s on 8 vCPUs (AMD EPYC)."]}